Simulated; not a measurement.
{"formula": "C8H11NO2S", "space_group": "P-1", "property": "relaxed structure and formation energy", "method": {"name": "r²SCAN+rVV10", "program": "dft", "known_error": "On molecular and organic crystals with hydrogen in our tests, none with a Hubbard U, it put 14 formation energies 0.1 eV per atom below their measured enthalpies, and made volumes 5% too small, on average. Its competing phases and elements may have used any of our builds. Put on one zero, their energies agreed within 0.13 meV per atom in nine of ten, but about one magnetic run in fifty ended in another state."}, "notes": ["The hull is built from a list of measured and predicted phases of these elements, in the same method. Most of those were relaxed by a learned potential and then loosely by DFT, which in a few left the potential's cell as it was.", "The formation energy leaves out zero-point energy, which matters with so much hydrogen, and in our tests those of compounds rich in N–H bonds lay 0.06 to 0.19 eV per atom below their measured enthalpies.", "The cohesive energy is relative to free atoms, and not to free molecules.", "An organic compound can lie far above the hull and still keep, since its bonds change only over high barriers.", "The groups are judged by their atoms' distances, and leave out bonds to metals.", "A label such as C1 counts that element's sites, in the structure's order.", "The formation energy is relative to graphite, H₂ molecules, O₂ molecules, N₂ molecules and orthorhombic S₈.", "Our list of phases has no other structure of this formula, so none was compared.", "In a crystal of molecules, the gap in r²SCAN+rVV10 was typically 35 to 45% narrower than by G₀W₀ in our tests."], "caution": "Some of these results are doubtful; see the notes after them.", "values": {"formation_energy_eV_per_atom": -0.234, "energy_above_hull_meV_per_atom": 178, "cohesive_energy_eV_per_atom": 4.62, "band_gap_eV": 4.23, "gap_is_direct": false, "least_direct_gap_eV": 4.34, "density_g_per_cm3": 1.49, "volume_Å3_per_atom": 9.0, "magnetic_order": "none", "covalent_groups_of_non_metals_per_formula_unit": {"C8H11NO2S": 1}, "dimensions_of_bonding": 0, "is_polar": false, "nearest_neighbours_Å": {"H–N": 1.02, "C–H": 1.08, "C–C": 1.39, "O–S": 1.44}, "neighbours": {"C1": "3 C (2 at 1.40 and 1 at 1.50 Å)", "C2, C4, C5 and C8": "1 H at 1.08 to 1.09 Å and 2 C at 1.39 to 1.40 Å (C–C–C 120 to 122°)", "C3": "3 H at 1.09 Å and 1 C at 1.50 Å", "C6": "2 C at 1.39 and 1.40 Å and 1 N at 1.42 Å", "C7": "3 H at 1.09 Å and 1 S at 1.77 Å", "H1, H2, H3, H4, H5, H6, H7, H8, H9 and H11": "1 C at 1.08 to 1.09 Å", "H10": "1 N at 1.02 Å, facing 1 O at 1.91 Å (N–H···O 154°)", "O1 and O2": "1 S at 1.44 to 1.45 Å", "N": "1 H at 1.02 Å, 1 C at 1.42 Å and 1 S at 1.64 Å (C–N–S 123°)", "S": "2 O at 1.44 and 1.45 Å (118° apart), 1 N at 1.64 Å and 1 C at 1.77 Å"}, "lowest_mixture_of_other_formulas": [{"formula": "C", "share_of_atoms": 0.315}, {"formula": "H2O", "space_group": "R-3", "share_of_atoms": 0.261, "formation_energy_eV_per_atom": -1.067, "structure_is_from": "the Materials Project"}, {"formula": "(NH4)2S", "space_group": "Fm-3m", "share_of_atoms": 0.179, "formation_energy_eV_per_atom": -0.377, "structure_is_from": "OQMD"}, {"formula": "CH4", "space_group": "I-43m", "share_of_atoms": 0.163, "formation_energy_eV_per_atom": -0.258, "structure_is_from": "the Materials Project"}, {"formula": "(NH4)2S5", "space_group": "P2_1/c", "share_of_atoms": 0.082, "formation_energy_eV_per_atom": -0.3, "structure_is_from": "the Materials Project"}], "energy_above_that_mixture_meV_per_atom": 178}, "measured": ["Measured at 299 K: a = 5.719 Å, b = 9.041 Å, c = 9.225 Å, α = 79.53°, β = 87.36° and γ = 74.44° (Acta Crystallographica E, 2007; COD 2213474). The relaxed volume is 8.4% smaller. In the measured cell, the relaxed fractional coordinates put the farthest atom 0.71 Å from its measured place.", "Measured: volume 9.82 Å³/atom (299 K, diffraction)."], "structure": {"cell": {"a": 5.694, "b": 9.058, "c": 8.611, "alpha": 82.34, "beta": 88.02, "gamma": 70.18}, "sites": [["C", "2i", 0.0555, 0.0671, 0.1721], ["C", "2i", 0.1116, 0.8253, 0.3499], ["C", "2i", 0.1586, 0.1663, 0.055], ["C", "2i", 0.1374, 0.1192, 0.6074], ["C", "2i", 0.2052, 0.9174, 0.2402], ["C", "2i", 0.1959, 0.8792, 0.7838], ["C", "2i", 0.2678, 0.4969, 0.7292], ["C", "2i", 0.2916, 0.9719, 0.6754], ["H", "2i", 0.0756, 0.1828, 0.9384], ["H", "2i", 0.1094, 0.5888, 0.668], ["H", "2i", 0.1235, 0.284, 0.0887], ["H", "2i", 0.2106, 0.452, 0.8427], ["H", "2i", 0.2327, 0.7104, 0.4023], ["H", "2i", 0.2134, 0.191, 0.5235], ["H", "2i", 0.3479, 0.4029, 0.6564], ["H", "2i", 0.3598, 0.111, 0.046], ["H", "2i", 0.4, 0.8741, 0.2069], ["H", "2i", 0.313, 0.6916, 0.9664], ["H", "2i", 0.4873, 0.9282, 0.6462], ["O", "2i", 0.3136, 0.5302, 0.1336], ["O", "2i", 0.4244, 0.36, 0.388], ["N", "2i", 0.3599, 0.7317, 0.8573], ["S", "2i", 0.4973, 0.5815, 0.7612]], "relaxed_in": "r²SCAN+rVV10", "before_relaxation": {"source": "a measured one from the Crystallography Open Database", "space_group": "P-1", "cell": {"a": 5.719, "b": 9.041, "c": 9.225, "alpha": 79.53, "beta": 87.36, "gamma": 74.44}, "sites": [["C", "2i", 0.0351, 0.0954, 0.1612], ["C", "2i", 0.0875, 0.8511, 0.3312], ["C", "2i", 0.1334, 0.1982, 0.0423], ["C", "2i", 0.1438, 0.1009, 0.618], ["C", "2i", 0.1738, 0.9469, 0.2211], ["C", "2i", 0.1994, 0.8574, 0.784], ["C", "2i", 0.2073, 0.5168, 0.6937], ["C", "2i", 0.2887, 0.9558, 0.676], ["H", "2i", 0.042, 0.221, 0.954], ["H", "2i", 0.094, 0.614, 0.645], ["H", "2i", 0.128, 0.29, 0.07], ["H", "2i", 0.142, 0.472, 0.776], ["H", "2i", 0.194, 0.751, 0.364], ["H", "2i", 0.207, 0.168, 0.542], ["H", "2i", 0.265, 0.448, 0.624], ["H", "2i", 0.289, 0.152, 0.024], ["H", "2i", 0.331, 0.914, 0.184], ["H", "2i", 0.348, 0.664, 0.9324], ["H", "2i", 0.447, 0.924, 0.642], ["O", "2i", 0.3936, 0.5557, 0.155], ["O", "2i", 0.4358, 0.3662, 0.3846], ["N", "2i", 0.3555, 0.7077, 0.8434], ["S", "2i", 0.4572, 0.5717, 0.7466]]}}, "notes_on_the_results": {"notes": ["DFT reaches this structure both by itself and after a learned potential has taken the relaxation's first steps. No distortion of lower symmetry was looked for, except any that an order of spins or orbitals brings, so the crystal may be unstable against one.", "The crystal's relaxation moved far from the starting structure.", "Its volume ends 8% smaller and its cell's c ends 7% shorter than in the measured structure from which it began. The calculation leaves out thermal and zero-point expansion.", "The strongest bonds, judged by their lengths, form separate C₈H₁₁O₂NS groups, and the shortest contact between those is H–O at 1.91 Å. Between atoms other than H it is O–N at 2.86 Å.", "No moments survive from a start with parallel spins.", "The band gap is indirect, from the zone-boundary point k = (0, 0, 0.5) to a point near k = (0.49, 0.07, −0.28). The least direct gap lies at the zone-boundary point k = (0.5, 0, −0.5). Here k is in the reciprocal axes of the conventional cell."]}, "run_times": {"relaxation_and_ground_state": ["The learned potential PET-MAD, first guess at the structure, which DFT may not use (46 atoms): 83 s on 4 vCPUs (AMD EPYC).", "r²SCAN+rVV10 single point, 2 runs (46 atoms, 24 k-points, spin-polarised): 13 to 14 s each on 16 vCPUs (AMD EPYC).", "r²SCAN+rVV10 relaxation, 5 runs (46 atoms): from 9 s (24 k-points, 2 steps) to 36 s (18 k-points, 17 steps) on 16 vCPUs (AMD EPYC), summing to 1.9 min.", "r²SCAN+rVV10 single point with band energies, 2 runs (46 atoms, 24 k-points): 12 s (bands at 29 k-points) and 18 s (bands at 69 k-points) on 16 vCPUs (AMD EPYC).", "Together these used 51 vCPU-minutes."]}}